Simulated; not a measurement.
{"formula": "NbSn5", "space_group": "Pmma", "property": "relaxed structure and formation energy", "method": {"name": "r²SCAN", "program": "dft", "known_error": "On alloys and other crystals with few anions or none in our tests, it missed measured formation enthalpies by 0.05 eV per atom and volumes by 1.5% on average. Its competing phases and elements may have used any of our builds. Put on one zero, their energies agreed within 0.13 meV per atom in nine of ten, but about one magnetic run in fifty ended in another state."}, "notes": ["DFT took every step of the relaxation. No distortion of lower symmetry was looked for, except any that an order of spins or orbitals brings, so the crystal may be unstable against one.", "The values with spin–orbit coupling rest on a further run, with no atom moved. All the others leave it out.", "The hull is built from a list of measured and predicted phases of these elements, in the same method. Most of those were relaxed by a learned potential and then loosely by DFT, which in a few left the potential's cell as it was.", "In our tests the cohesive energies of 22 transition metals missed by 0.4 eV per atom on average, and a compound carries its elements' errors in proportion.", "The states at the Fermi level are averaged over about 0.1 eV.", "A label such as Sn1 counts that element's sites, in the structure's order.", "The formation energy is relative to bcc Nb and grey Sn.", "Our list of phases has no other structure of this formula, so none was compared.", "r²SCAN puts grey tin, the reference for Sn, about 0.1 eV per atom too far below white tin, the metal (against the real difference in Mehl et al., arXiv:2010.07168). So a metal's formation energy can be about 0.1 eV too high for each Sn atom, as our fit to measured intermetallics also finds, with a wide scatter. That changes its energy above the hull only where elemental Sn is a competing phase."], "values": {"formation_energy_eV_per_atom": 0.089, "energy_above_hull_meV_per_atom": 146, "cohesive_energy_eV_per_atom": 3.7, "band_gap_eV": 0.0, "states_at_fermi_level_per_eV_per_atom": 0.45, "unenhanced_sommerfeld_coefficient_mJ_per_K2_per_mol_of_atoms": 1.06, "density_g_per_cm3": 7.67, "volume_Å3_per_atom": 24.78, "magnetic_order": "none", "formation_energy_with_spin_orbit_eV_per_atom": 0.09, "band_gap_with_spin_orbit_eV": 0.0, "states_at_fermi_level_with_spin_orbit_per_eV_per_atom": 0.45, "dimensions_of_bonding": 3, "is_polar": false, "nearest_neighbours_Å": {"Nb–Sn": 2.8, "Sn–Sn": 2.99}, "neighbours": {"Nb": "9 Sn at 2.80 to 3.00 Å", "Sn1": "2 Nb at 2.80 Å and 8 Sn (4 at 2.99 and 4 at 3.37 Å)", "Sn2": "1 Nb at 2.92 Å and 8 Sn (4 at 3.30 and 4 at 3.43 Å)", "Sn3": "6 Sn (4 at 2.99 and 2 at 3.22 Å) and 2 Nb at 3.00 Å", "Sn4": "2 Nb at 2.99 Å and 8 Sn at 3.18 to 3.43 Å"}, "shortest_distances_of_other_pairs_Å": {"Nb–Nb": 3.95}, "lowest_mixture_of_other_formulas": [{"formula": "NbSn2", "space_group": "Fddd", "share_of_atoms": 0.5, "formation_energy_eV_per_atom": -0.114, "structure_is_from": "the Materials Project"}, {"formula": "Sn", "share_of_atoms": 0.5}], "energy_above_that_mixture_meV_per_atom": 146, "lower_form_from_a_second_start": {"space_group": "Pmma", "cell": {"a": 9.901, "b": 4.091, "c": 7.358}, "sites": [["Nb", "2e", 0.25, 0, 0.1859], ["Sn", "2a", 0, 0, 0], ["Sn", "2e", 0.25, 0, 0.565], ["Sn", "2f", 0.25, 0.5, 0.8719], ["Sn", "4j", 0.0627, 0.5, 0.3218]]}}, "structure": {"cell": {"a": 8.746, "b": 3.948, "c": 8.61}, "sites": [["Nb", "2e", 0.25, 0, 0.2028], ["Sn", "2a", 0, 0, 0], ["Sn", "2e", 0.25, 0, 0.5424], ["Sn", "2f", 0.25, 0.5, 0.9397], ["Sn", "4j", 0.0182, 0.5, 0.3163]], "relaxed_in": "r²SCAN", "before_relaxation": {"source": "a calculated one from the Alexandria database", "space_group": "Pmma", "cell": {"a": 8.897, "b": 3.929, "c": 8.607}, "sites": [["Nb", "2e", 0.25, 0, 0.2036], ["Sn", "2a", 0, 0, 0], ["Sn", "2e", 0.25, 0, 0.5502], ["Sn", "2f", 0.25, 0.5, 0.9352], ["Sn", "4j", 0.0233, 0.5, 0.3177]]}}, "notes_on_the_results": {"notes": ["Started from a learned potential's guess instead, DFT relaxes the crystal into another form, with space group Pmma and 24.84 Å³ per atom, which is 11 meV per atom lower, and which the energy above the hull doesn't count.", "Neighbours in that form: Nb has 9 Sn at 2.79 to 3.09 Å. Sn1 has 2 Nb at 2.83 Å (180° apart) and 8 Sn (4 at 3.19 and 4 at 3.35 Å). Sn2 has 1 Nb at 2.79 Å and 6 Sn (2 at 3.05 and 4 at 3.29 Å). Sn3 has 8 Sn (2 at 3.05, 4 at 3.35 and 2 at 3.41 Å) and 2 Nb at 3.09 Å. Sn4 has 6 Sn at 2.90 to 3.41 Å and 2 Nb at 2.94 Å.", "The other values and the later notes are of the crystal, and not of that form.", "No lower state came from starting with parallel or opposed spins."]}, "run_times": {"relaxation_and_ground_state": ["The learned potential PET-MAD, first guess at the structure, which DFT may not use (12 atoms): 13 s on 4 vCPUs (Intel Xeon).", "r²SCAN single point, 19 runs: from 12 s (12 atoms, 32 k-points, spin-polarised) to 72 s (24 atoms, 54 k-points, spin-polarised, light settings) on 4 vCPUs, summing to 9.7 min.", "r²SCAN single point, 3 runs: from 15 s (24 atoms, 72 k-points, spin-polarised, light settings) to 22 s (12 atoms, 320 k-points) on 16 vCPUs, summing to 52 s.", "r²SCAN relaxation, 3 runs (12 atoms): from 21 s (126 k-points, 6 steps) to 29 s (126 k-points, 5 steps) on 4 vCPUs, summing to 74 s.", "r²SCAN relaxation (12 atoms, 288 k-points, 5 steps): 25 s on 16 vCPUs (AMD EPYC).", "r²SCAN single point with band energies (12 atoms, 160 k-points, bands at 158 k-points): 33 s on 4 vCPUs (Intel Xeon 6975P-C).", "r²SCAN single point with density of states (12 atoms, 72 k-points, 576-point k-mesh for the density of states): 37 s on 4 vCPUs (Intel Xeon 6975P-C).", "r²SCAN+SOC single point with density of states (12 atoms, 72 k-points, 576-point k-mesh for the density of states): 75 s on 4 vCPUs (Intel Xeon 6975P-C).", "Together these used 75 vCPU-minutes."]}}